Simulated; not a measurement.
{"formula": "RbSbF6", "space_group": "R-3", "property": "relaxed structure and formation energy", "method": {"name": "r²SCAN", "program": "dft", "known_error": "On oxides and halides in our tests, it missed measured formation enthalpies by 0.07 eV per atom and volumes by 1% on average. Its competing phases and elements may have used one too. Put on one zero, their energies agreed within 0.13 meV per atom in nine of ten, but about one magnetic run in fifty ended in another state."}, "notes": ["A learned potential took the relaxation's first steps, and DFT finished it. No distortion of lower symmetry was looked for, except any that an order of spins or orbitals brings, so the crystal may be unstable against one.", "The values with spin–orbit coupling rest on a further run, with no atom moved. All the others leave it out.", "The hull is built from a list of measured and predicted phases of these elements, in the same method. Most of those were relaxed by a learned potential and then loosely by DFT, which in a few left the potential's cell as it was.", "The formation energy is relative to bcc Rb, rhombohedral Sb and F₂ molecules.", "The gap of a halide in r²SCAN is typically 25 to 35% too narrow, by our tests."], "values": {"formation_energy_eV_per_atom": -2.789, "energy_above_hull_meV_per_atom": 0, "cohesive_energy_eV_per_atom": 3.86, "band_gap_eV": 6.27, "gap_is_direct": true, "least_direct_gap_eV": 6.27, "density_g_per_cm3": 4.14, "volume_Å3_per_atom": 16.12, "magnetic_order": "none", "formation_energy_with_spin_orbit_eV_per_atom": -2.783, "band_gap_with_spin_orbit_eV": 6.28, "least_direct_gap_with_spin_orbit_eV": 6.29, "dimensions_of_bonding": 3, "is_polar": false, "nearest_neighbours_Å": {"Sb–F": 1.9, "Rb–F": 2.95}, "neighbours": {"Rb": "12 F (6 at 2.95 and 6 at 3.13 Å) [RbF₁₂ cuboctahedron]", "Sb": "6 F at 1.90 Å [SbF₆ octahedron]", "F": "1 Sb at 1.90 Å and 2 Rb at 2.95 and 3.13 Å"}, "shortest_distances_of_other_pairs_Å": {"Rb–Sb": 3.85}, "lowest_mixture_of_other_formulas": [{"formula": "SbF5", "space_group": "I4/m", "share_of_atoms": 0.75, "formation_energy_eV_per_atom": -2.399, "structure_is_by_analogy": true}, {"formula": "RbF", "space_group": "Fm-3m", "share_of_atoms": 0.25, "formation_energy_eV_per_atom": -2.87, "structure_is_from": "the Materials Project"}], "energy_above_that_mixture_meV_per_atom": -272}, "structure": {"cell": {"a": 7.616, "c": 7.703}, "sites": [["Rb", "3a", 0, 0, 0], ["Sb", "3b", 0, 0, 0.5], ["F", "18f", 0.0585, 0.2236, 0.6454]], "relaxed_in": "r²SCAN", "before_relaxation": {"source": "a calculated one from the Materials Project", "space_group": "R-3", "cell": {"a": 7.549, "c": 7.63}, "sites": [["Rb", "3a", 0, 0, 0], ["Sb", "3b", 0, 0, 0.5], ["F", "18f", 0.0556, 0.2247, 0.647]]}}, "notes_on_the_results": {"notes": ["Another structure of this formula, one built by analogy with a form of KSbF₆, in space group P4_2/mcm, lies 14 meV per atom above the crystal.", "The relaxed crystal is itself among the listed phases, one from the Materials Project, and the Materials Project or the COD lists a sample in its space group.", "No moments survive from a start with parallel spins.", "The band gap is direct, at Γ. The valence bands are as high at the zone-boundary point k = (0.5, 0, 0.5), to within 0.01 eV. Here k is in the reciprocal axes of the conventional cell."]}, "run_times": {"relaxation_and_ground_state": ["r²SCAN single point, 3 runs (8 atoms): from 3 s (54 k-points) to 7 s (81 k-points, spin-polarised) on 4 vCPUs (AMD EPYC), summing to 16 s.", "r²SCAN relaxation (8 atoms, 81 k-points, 6 steps): 8 s on 4 vCPUs (AMD EPYC).", "r²SCAN single point with band energies, 2 runs (8 atoms, 81 k-points): 6 s (bands at 25 k-points) and 10 s (bands at 79 k-points) on 4 vCPUs (AMD EPYC).", "r²SCAN+SOC single point with band energies (8 atoms, 54 k-points, bands at 8 k-points): 5 s on 4 vCPUs (AMD EPYC).", "Together these used 3.0 vCPU-minutes."]}}